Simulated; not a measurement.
{"formula": "MnRu2", "space_group": "C2/m", "property": "magnetic ground state among collinear orders", "method": {"name": "r²SCAN", "program": "dft", "known_error": "On metals of V to Ni other than oxides and halides in our tests, it told rightly whether a magnet has a net moment or is an antiferromagnet in 82 of 96, made strong magnets' net moments 14% too large on average, and gave moments to 13 of 22 that have no magnetic order. Its competing phases and elements may have used any of our builds. Put on one zero, their energies agreed within 0.13 meV per atom in nine of ten, but about one magnetic run in fifty ended in another state."}, "notes": ["The moments are spins alone, and a site's is that within a sphere whose radius is about 0.4 of its atom's shortest bond.", "A label such as Ru1 counts that element's sites, in the structure's order.", "Plain r²SCAN's moments in the antiferromagnetic metals that we tested were about right where the measured ones are large, but 1 to 2 μB too high where those are about 2 μB or less. Plain r²SCAN also gives moments, small or large, to many metals that have no magnetic order.", "r²SCAN's large moments on Mn made several metals' volumes over 5% too large in our tests."], "caution": "Some of these results are doubtful; see the notes after them.", "values": {"magnetic_order": "antiferromagnetic", "kind_of_order_is_decided_in_this_method": true, "net_moment_μB_per_formula_unit": 0.0, "site_moments_μB": {"Mn": [3.42, -3.42], "Ru1": [0.23, -0.23], "Ru2": [0.14, -0.14]}, "list_of_orders": [{"order": "the ground state's order (spins opposed in all of the Mn–Mn pairs at 2.76 Å, none at 3.59 Å and half at 4.62 Å)", "energy_meV_per_magnetic_atom": -111}, {"order": "spins opposed in all of the Mn–Mn pairs at 2.76 Å, all at 3.59 Å and half at 4.62 Å", "energy_meV_per_magnetic_atom": -55}, {"order": "spins opposed in 2/3 of the Mn–Mn pairs at 2.76 Å, none at 3.59 Å and half at 4.62 Å", "energy_meV_per_magnetic_atom": -39}, {"order": "spins opposed in 2/3 of the Mn–Mn pairs at 2.76 Å, all at 3.59 Å and half at 4.62 Å", "energy_meV_per_magnetic_atom": -24}, {"order": "parallel spins", "energy_meV_per_magnetic_atom": 0}]}, "structure": {"cell": {"a": 9.666, "b": 2.722, "c": 6.357, "beta": 104.77}, "sites": [["Mn", "4i", 0.0254, 0, 0.3042], ["Ru", "4i", 0.3012, 0, 0.3601], ["Ru", "4i", 0.3593, 0, 0.9707]], "relaxed_in": "r²SCAN", "starting_structure": "a calculated one from the Alexandria database"}, "ground_state": {"method": "r²SCAN", "program": "dft", "energy_above_hull_meV_per_atom": 26}, "notes_on_the_results": {"notes": ["By their coarse meshes of k-points, the list's energies can be several meV off.", "Spins are opposed in all of the Mn–Mn pairs at 2.66 Å and in all at 2.72 Å. The spins form (1 1 −1) layers 1.1 to 1.4 Å apart, two up and two down.", "This is the lowest state found from 13 collinear starts. The list's distances and energies, per Mn, are from rougher runs with fewer k-points, on the structure relaxed from parallel spins. With the two compared states relaxed and with the full k-points, this state lies 172 meV per Mn below parallel spins. The list leaves out further states, from −13.0 up.", "In its magnetic order, a distortion strains the crystal by up to 0.3% and shifts atoms by up to 0.02 Å, which is averaged out in the structure that is given."]}}